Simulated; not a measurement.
{"formula": "TaIr3Ga2", "space_group": "P4/mmm", "property": "relaxed structure and formation energy", "method": {"name": "r²SCAN", "program": "our DFT code", "known_error": "On alloys and other crystals with few anions or none in our tests, it missed measured formation enthalpies by 0.05 eV per atom and volumes by 1.5% on average. Its competing phases and elements may have used any of our builds. Put on one zero, their energies agreed within 0.13 meV per atom in nine of ten, but about one magnetic run in fifty ended in another state."}, "notes": ["A learned potential took the relaxation's first steps, and DFT finished it. No distortion of lower symmetry was looked for, except any that an order of spins or orbitals brings, so the crystal may be unstable against one.", "The values with spin–orbit coupling rest on a further run, with no atom moved. All the others leave it out. In our tests on six compounds, our DFT code and VASP differed by 0.01 eV per atom on average in the coupling's effect on the formation energy.", "The hull is built from a list of measured and predicted phases of these elements, in the same method. Most of those were relaxed by a learned potential and then loosely by DFT, which in a few left the potential's cell as it was.", "In our tests the cohesive energies of 22 transition metals missed by 0.4 eV per atom on average, and a compound carries its elements' errors in proportion.", "The states at the Fermi level are averaged over about 0.1 eV.", "A label such as Ir1 counts that element's sites, in the structure's order.", "The formation energy is relative to bcc Ta, fcc Ir and α-Ga.", "Our list of phases has no other structure of this formula, so none was compared."], "values": {"formation_energy_eV_per_atom": -0.576, "energy_above_hull_meV_per_atom": 50, "cohesive_energy_eV_per_atom": 6.41, "band_gap_eV": 0.0, "states_at_fermi_level_per_eV_per_atom": 0.27, "unenhanced_sommerfeld_coefficient_mJ_per_K2_per_mol_of_atoms": 0.63, "density_g_per_cm3": 17.2, "volume_Å3_per_atom": 14.44, "magnetic_order": "none", "formation_energy_with_spin_orbit_eV_per_atom": -0.556, "band_gap_with_spin_orbit_eV": 0.0, "states_at_fermi_level_with_spin_orbit_per_eV_per_atom": 0.28, "dimensions_of_bonding": 3, "is_polar": false, "nearest_neighbours_Å": {"Ir–Ga": 2.6, "Ta–Ir": 2.81}, "neighbours": {"Ta": "8 Ir at 2.81 Å and 4 Ta at 2.92 Å [cuboctahedron]", "Ir1": "8 Ga at 2.61 Å and 4 Ir at 2.92 Å", "Ir2": "4 Ga at 2.60 Å, 4 Ta at 2.81 Å and 4 Ir at 2.92 Å", "Ga": "8 Ir (4 at 2.60 and 4 at 2.61 Å) and 4 Ga at 2.92 Å"}, "shortest_distances_of_other_pairs_Å": {"Ta–Ga": 3.49}, "lowest_mixture_of_other_formulas": [{"formula": "Ir2TaGa", "space_group": "I4/mmm", "share_of_atoms": 0.5, "formation_energy_eV_per_atom": -0.657, "structure_is_from": "Alexandria"}, {"formula": "Ir3Ga5", "space_group": "P-4n2", "share_of_atoms": 0.333, "formation_energy_eV_per_atom": -0.517, "structure_is_from": "the Materials Project"}, {"formula": "TaIr3", "space_group": "Pm-3m", "share_of_atoms": 0.167, "formation_energy_eV_per_atom": -0.751, "structure_is_from": "the Materials Project"}], "energy_above_that_mixture_meV_per_atom": 50}, "structure": {"cell": {"a": 2.917, "c": 10.178}, "sites": [["Ta", "1a", 0, 0, 0], ["Ir", "1d", 0.5, 0.5, 0.5], ["Ir", "2h", 0.5, 0.5, 0.1875], ["Ga", "2g", 0, 0, 0.3424]], "relaxed_in": "r²SCAN", "before_relaxation": {"source": "a calculated one from the Alexandria database", "space_group": "P4/mmm", "cell": {"a": 2.943, "c": 10.29}, "sites": [["Ta", "1a", 0, 0, 0], ["Ir", "1d", 0.5, 0.5, 0.5], ["Ir", "2h", 0.5, 0.5, 0.1846], ["Ga", "2g", 0, 0, 0.3425]]}}, "notes_on_the_results": {"notes": ["No lower state came from starting with parallel or opposed spins. The first, coarse run had moments, which died in the relaxation."]}, "run_times": {"relaxation_and_ground_state": ["The learned potential PET-MAD, first guess at the structure, which DFT may not use (6 atoms): 13 s on 4 vCPUs (AMD EPYC).", "Our DFT code, r²SCAN single point, 11 runs: from 5 s (6 atoms, 392 k-points, light settings) to 31 s (12 atoms, 200 k-points, spin-polarised, light settings) on 4 vCPUs, summing to 2.4 min.", "Our DFT code, r²SCAN relaxation, 3 runs (6 atoms): from 7 s (972 k-points, 4 steps) to 10 s (486 k-points, spin-polarised, 6 steps) on 16 vCPUs (AMD EPYC), summing to 25 s.", "Our DFT code, r²SCAN single point with band energies (6 atoms, 484 k-points, bands at 241 k-points): 17 s on 4 vCPUs (Intel Xeon).", "Our DFT code, r²SCAN single point with density of states (6 atoms, 200 k-points, 1,600-point k-mesh for the density of states): 14 s on 4 vCPUs (AMD EPYC).", "Our DFT code, r²SCAN+SOC single point with density of states (6 atoms, 200 k-points, 1,600-point k-mesh for the density of states): 13 s on 16 vCPUs (AMD EPYC).", "Together these used 22 vCPU-minutes."]}}